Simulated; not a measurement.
{"formula": "WCo5", "space_group": "P-62m", "property": "electric field gradients and quadrupole couplings", "method": {"name": "r²SCAN", "program": "dft", "known_error": "In our tests on 74 crystals, none a known magnet or with a U, 83 quadrupole couplings lay typically 10% from the measured ones, but small ones can be far off, and in four salts with nearly degenerate d orbitals Fe's Mössbauer splittings were mostly 1.6 to 3 times too large."}, "notes": ["The gradients are for atoms at rest. Vzz is the tensor's principal value of largest size. A coupling is the size of eQVzz/h, for the isotope's tabulated quadrupole moment Q (Stone, IAEA, INDC(NDS)-0833, 2021). A site's number counts its element's sites in the structure's order.", "Spin–orbit coupling is left out, which can move the gradients at and beside W. In our tests it moved some heavy elements' by next to nothing, and Bi's in Bi₂Se₃ by over half.", "We haven't compared a gradient at W with measurement, so the known error doesn't cover it.", "The gradients are those of the magnetic state, whose order, uneven filling of the orbitals or slight distortion can give a site a gradient or an asymmetry that the structure's symmetry forbids. Where it makes a site's atoms differ, the largest is given. An NQR line leaves out the hyperfine field of that order, which would split it.", "The remaining notes are on the crystal's structure and ground state.", "r²SCAN puts the magnetic metals Cr, Fe and Co too low in energy beside many of their compounds, so one that has been made can seem unstable, most of all where that element is among its competing phases.", "r²SCAN can give a metal moments that are too large, or that the real one lacks, and can choose the wrong order."], "caution": "Some of these results are doubtful; see the notes after them.", "structure": {"cell": {"a": 4.378, "c": 4.094}, "sites": [["W", "1a", 0, 0, 0], ["Co", "2c", "1/3", "2/3", 0], ["Co", "3g", 0.3497, 0, 0.5]], "relaxed_in": "r²SCAN", "starting_structure": "a calculated one from the Alexandria database"}, "values": {"sites": {"W": {"Vzz_1e21_V_per_m2": 7.73, "asymmetry": 0.0}, "Co1": {"Vzz_1e21_V_per_m2": 0.84, "asymmetry": 0.0, "Vzz_axis": "along c", "isotope": "59Co", "quadrupole_coupling_size_MHz": 8.49, "highest_NQR_line_MHz": 1.82}, "Co2": {"Vzz_1e21_V_per_m2": -2.0, "asymmetry": 0.49, "Vzz_axis": "along c", "isotope": "59Co", "quadrupole_coupling_size_MHz": 20.3, "highest_NQR_line_MHz": 4.24}}}, "ground_state": {"method": "r²SCAN", "program": "dft", "energy_above_hull_meV_per_atom": 169, "magnetic_order": "ferromagnetic"}, "notes_on_the_results": {"notes": ["By Löwdin's projections, Co1's d orbitals hold 7.81 electrons, and dxy + dx²−y² − (dxz + dyz)/2 − dz² is +0.02, with z along the axis of Vzz; Co2's d orbitals hold 7.78 electrons, and dxy + dx²−y² − (dxz + dyz)/2 − dz² is −0.03, with z along the axis of Vzz. These counts move charge from anions to cations, so they compare only between sites with like neighbours, and to about 0.03 electron. A positive imbalance makes Vzz more positive, but uneven p orbitals, which aren't counted, often outweigh it.", "At W, a coarser mesh of k-points may change the gradient by up to a quarter, or by 0.04 × 10²¹ V/m² where it is small."]}, "run_times": {"this_property": ["r²SCAN single point with electric field gradients, 2 runs (6 atoms, spin-polarised): 66 s (3,600 k-points) and 1.8 min (7,220 k-points) on 16 vCPUs (Intel Xeon).", "r²SCAN single point (6 atoms, 12×12×12 k-mesh, spin-polarised): 2.7 min on 4 vCPUs (Intel Xeon).", "Together these used 57 vCPU-minutes."]}}